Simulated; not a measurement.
{"formula": "MnNi4Ga3", "space_group": "R-3m", "property": "plasma frequency and Fermi velocity", "method": {"name": "r²SCAN", "program": "The DFT code and BoltzTraP2 26.3.1", "known_error": "In our tests on 28 metals, its plasma frequencies missed the measured ones by 13% in the median and were mostly too high, most of all in the magnets Fe and FeSn, at 1.7 and 2.6 times the measured."}, "notes": ["BoltzTraP2 interpolated the bands from 663 irreducible k-points. The sums over the Fermi surface are at 300 K, without spin–orbit coupling. The plasma frequency is Drude's, unscreened. All electrons are taken to have one mean free path λ, which isn't calculated. Correlations that make electrons heavier are left out.", "These are the figures of the magnetic order that is given, and can change much with that order.", "The remaining notes are on the crystal's structure and ground state.", "r²SCAN can give a metal moments that are too large, or that the real one lacks, and can choose the wrong order."], "values": {"plasma_frequency_eV": 5.2, "rms_fermi_velocity_1e5_m_per_s": 5.34, "resistivity_times_mean_free_path_1e-16_ohm_m2": 10.7, "lowest_plasma_frequency_eV": 3.95, "highest_plasma_frequency_eV": 5.73, "resistivity_times_mean_free_path_along_best_axis_1e-16_ohm_m2": 9.18, "resistivity_times_mean_free_path_along_worst_axis_1e-16_ohm_m2": 15.9, "spin_polarisation_of_current_percent": 35}, "structure": {"cell": {"a": 4.072, "c": 20.029}, "sites": [["Mn", "3a", 0, 0, 0], ["Ni", "6c", 0, 0, 0.1276], ["Ni", "6c", 0, 0, 0.3776], ["Ga", "3b", 0, 0, 0.5], ["Ga", "6c", 0, 0, 0.2536]], "relaxed_in": "r²SCAN", "starting_structure": "a calculated one from the Alexandria database"}, "ground_state": {"method": "r²SCAN", "program": "dft", "energy_above_hull_meV_per_atom": 26, "magnetic_order": "ferromagnetic"}, "notes_on_the_results": {"notes": ["The plasma frequency is 5.73 eV in the ab plane and 3.95 along c, with a root mean square of 5.20.", "The resistivity times λ is 9.18 × 10⁻¹⁶ Ω m² in the ab plane and 15.9 along c, with a harmonic mean of 10.7.", "The mean plasma frequency is 4.27 eV for the majority spin and 2.97 eV for the minority spin, which add in squares. In these sums the two spins have 0.17 and 0.27 states per eV and atom, with root-mean-square velocities of 7.09 and 3.89 × 10⁵ m/s. With one relaxation time, the current's spin polarisation is 35%, in favour of the majority spin."]}, "run_times": {"this_property": ["r²SCAN single point with band energies, 5 runs (8 atoms, 864 k-points, spin-polarised): from 12 s (bands at 98 k-points) to 22 s (bands at 320 k-points) on 16 vCPUs (AMD EPYC), summing to 90 s.", "BoltzTraP2, band interpolation and Boltzmann transport, 3 runs (8 atoms, 11 bands): from 14 s (98 irreducible k-points) to 18 s (663 irreducible k-points) on 4 vCPUs (AMD EPYC), summing to 46 s.", "Together these used 27 vCPU-minutes."]}}